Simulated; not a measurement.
{"formula": "Sr3AgFe2O8", "space_group": "Pmm2", "property": "electric field gradients and quadrupole couplings", "method": {"name": "r²SCAN+U (U = 2.5 eV on Fe)", "program": "dft", "known_error": "In our tests on 74 crystals, none a known magnet or with a U, 83 quadrupole couplings lay typically 10% from the measured ones, but small ones can be far off, and in four salts with nearly degenerate d orbitals Fe's Mössbauer splittings were mostly 1.6 to 3 times too large."}, "notes": ["The gradients are for atoms at rest. Vzz is the tensor's principal value of largest size. A coupling is the size of eQVzz/h, for the isotope's tabulated quadrupole moment Q (Stone, IAEA, INDC(NDS)-0833, 2021). A site's number counts its element's sites in the structure's order.", "The gradients are those of the magnetic state, whose order, uneven filling of the orbitals or slight distortion can give a site a gradient or an asymmetry that the structure's symmetry forbids. Where it makes a site's atoms differ, the largest is given. An NQR line leaves out the hyperfine field of that order, which would split it.", "The remaining notes are on the crystal's structure and ground state.", "r²SCAN+U can choose the wrong magnetic order, or give one to a crystal that really has none."], "caution": "Some of these results are doubtful; see the notes after them.", "structure": {"cell": {"a": 3.896, "b": 12.167, "c": 3.779}, "sites": [["Ag", "1a", 0, 0, 0], ["Sr", "1d", 0.5, 0.5, 0.4677], ["Sr", "2h", 0.5, 0.1878, 0.4648], ["Fe", "2g", 0, 0.3402, 0.9672], ["O", "1b", 0, 0.5, 0.9675], ["O", "1c", 0.5, 0, 0.1285], ["O", "2g", 0, 0.1674, 0.9586], ["O", "2g", 0, 0.3343, 0.4676], ["O", "2h", 0.5, 0.3368, 0.9694]], "relaxed_in": "r²SCAN+U (U = 2.5 eV on Fe)", "starting_structure": "a calculated one, made by putting other elements into a structure from the Materials Project or the Crystallography Open Database and relaxing it with the learned potential PET-OMat"}, "values": {"sites": {"Ag": {"Vzz_1e21_V_per_m2": 5.74, "asymmetry": 0.35}, "Sr1": {"Vzz_1e21_V_per_m2": -1.1, "asymmetry": 0.87, "isotope": "87Sr", "quadrupole_coupling_size_MHz": 8.14, "highest_NQR_line_MHz": 1.27}, "Sr2": {"Vzz_1e21_V_per_m2": -4.08, "asymmetry": 0.69, "isotope": "87Sr", "quadrupole_coupling_size_MHz": 30.1, "highest_NQR_line_MHz": 4.82}, "Fe": {"Vzz_1e21_V_per_m2": -1.6, "asymmetry": 0.36}, "O1": {"Vzz_1e21_V_per_m2": 8.64, "asymmetry": 0.02, "Vzz_axis": "along b (towards a neighbouring Fe)", "isotope": "17O", "quadrupole_coupling_size_MHz": 5.35, "highest_NQR_line_MHz": 1.6}, "O2": {"Vzz_1e21_V_per_m2": 14.9, "asymmetry": 0.82, "Vzz_axis": "along a", "isotope": "17O", "quadrupole_coupling_size_MHz": 9.23, "highest_NQR_line_MHz": 2.51}, "O3": {"Vzz_1e21_V_per_m2": 15.0, "asymmetry": 0.14, "Vzz_axis": "along its bonds to Ag and Fe", "isotope": "17O", "quadrupole_coupling_size_MHz": 9.31, "highest_NQR_line_MHz": 2.78}, "O4": {"Vzz_1e21_V_per_m2": 11.0, "asymmetry": 0.06, "Vzz_axis": "along c (towards a neighbouring Fe)", "isotope": "17O", "quadrupole_coupling_size_MHz": 6.8, "highest_NQR_line_MHz": 2.04}, "O5": {"Vzz_1e21_V_per_m2": 11.0, "asymmetry": 0.1, "Vzz_axis": "along a (towards a neighbouring Fe)", "isotope": "17O", "quadrupole_coupling_size_MHz": 6.82, "highest_NQR_line_MHz": 2.04}}}, "ground_state": {"method": "r²SCAN+U", "program": "dft", "energy_above_hull_meV_per_atom": 24, "magnetic_order": "antiferromagnetic"}, "notes_on_the_results": {"notes": ["By Löwdin's projections, O2's p orbital along the axis of Vzz holds 1.43 electrons, and the two across it 1.77 each on average; O3's p orbital along the axis of Vzz holds 1.44 electrons, and the two across it 1.78 each on average; O5's p orbital along the axis of Vzz holds 1.52 electrons, and the two across it 1.75 each on average. These counts move charge from anions to cations, so they compare only between sites with like neighbours, and to about 0.03 electron. In our tests such counts followed large changes of a gradient, but not always those of about 10%.", "At Ag, Sr1, Sr2 and Fe, a coarser mesh of k-points may change the gradient by up to a quarter, or by 0.04 × 10²¹ V/m² where it is small.", "Where the asymmetry is near 1, Vzz's sign and axis say little.", "The remaining notes are on the crystal's structure and ground state.", "The electrons with a U may settle in several states, and this is the lowest that a search found in this cell.", "The crystal comes out as a metal with its U, which suits insulators: a U favours moments, and an order of charges or orbitals that would open a gap can be missed."]}, "run_times": {"this_property": ["r²SCAN+U single point with electric field gradients, 2 runs (14 atoms, spin-polarised): 62 s (486 k-points) and 1.7 min (1,040 k-points) on 16 vCPUs (AMD EPYC).", "r²SCAN+U single point (14 atoms, 486 k-points, spin-polarised): 73 s on 16 vCPUs (AMD EPYC).", "Together these used 63 vCPU-minutes."]}}